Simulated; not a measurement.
{"formula": "MgSO3", "space_group": "R-3", "property": "refractive index and optical absorption", "method": {"name": "r²SCAN by independent particles, moved to HSE06's gap, without excitons, local fields, phonons or spin–orbit coupling", "program": "dft", "known_error": "In our tests on 54 crystals with direct gaps over 1.2 eV, it missed the refractive index measured below the gap by 3% on average, while Abbe numbers were about a quarter too high, and absorption near the edge was often only half the measured."}, "notes": ["The onsets share the error of HSE06's gap. In our tests on 19 crystals other than halides to which it gave over 6 eV, HSE06 missed the measured gap, mostly an edge of absorption, by 0.65 eV on average, and was usually too narrow.", "Coordinates of k are in the reciprocal axes of the conventional cell.", "The remaining notes are on the crystal's structure and ground state.", "The gap in r²SCAN is typically 20 to 30% too narrow, by our tests."], "caution": "The crystal's structure or ground state is in some doubt; see the notes after the results.", "structure": {"cell": {"a": 12.589, "c": 7.743}, "sites": [["Mg", "18f", 0.0439, 0.2721, 0.0852], ["S", "18f", 0.0129, 0.1687, 0.6961], ["O", "18f", 0.0163, 0.7341, 0.3721], ["O", "18f", 0.0402, 0.8551, 0.1191], ["O", "18f", 0.0891, 0.8469, 0.7259]], "relaxed_in": "r²SCAN", "starting_structure": "a calculated one from the Materials Project"}, "values": {"refractive_index_at_long_wavelengths": 1.7, "electronic_permittivity": 2.89, "refractive_index_at_589_nm": 1.72, "refractive_index_at_589_nm_by_polarisation": {"across c": 1.72, "along c": 1.71}, "birefringence_at_long_wavelengths": 0.005, "birefringence_at_589_nm": 0.006, "abbe_number": 55, "onset_of_direct_absorption_at_1_per_μm_eV": 6.46, "onset_above_band_gap_eV": 0.03, "onset_of_direct_absorption_at_10_per_μm_eV": 6.78, "direct_absorption_at_589_nm_per_μm": 0, "efficiency_of_an_ideal_solar_cell_0.5_μm_thick_by_direct_absorption_percent": 0.0}, "ground_state": {"method": "r²SCAN", "program": "dft", "energy_above_hull_meV_per_atom": 76, "magnetic_order": "none"}, "notes_on_the_results": {"notes": ["Every transition is moved up by 1.11 eV, which makes the least direct gap 6.46 eV, as in HSE06. The band gap in HSE06 is 6.44 eV, and without phonons nothing is absorbed between the two.", "The transition across r²SCAN's least direct gap, at the zone-boundary point k = (0.5, 0, 0.5), is forbidden or nearly so: its Kane energy 2|p|²/m is under 0.01 eV. The first transition at that point whose mean Kane energy is 1 eV or more lies 0.88 eV higher.", "Some polarisation reaches 1 per μm at 6.46 eV, and at 6.59 eV all of them do, a spread of 0.13 eV. By axis, it is first reached at 6.59 eV across c and 6.46 eV along c.", "Up to 13 eV, the mean ε₂, smoothed by 0.1 eV, has 5 peaks, of which the lowest in energy and the most prominent are 2.3 at 7.3 eV, 2.5 at 8.1 eV, 2.4 at 8.6 eV and 2.4 at 11.1 eV.", "The remaining notes are on the crystal's structure and ground state.", "Learned potentials relaxed some other structures of this formula and put them higher, and DFT didn't calculate them, so one may still be lower."]}, "run_times": {"this_property": ["HSE06 single point with band energies (30 atoms, 3×3×3 k-mesh, bands at 4 k-points): 27 s on 16 vCPUs (AMD EPYC).", "r²SCAN single point with independent-particle optics, 2 runs (30 atoms, 4×4×4 k-mesh): 24 s (1 k-point for the optics, 53 empty bands) and 8.3 min (81 empty bands, k·p interpolation between the k-points) on 4 vCPUs (AMD EPYC).", "Together these used 42 vCPU-minutes."]}}